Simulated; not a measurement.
{"formula": "RbI", "space_group": "Fm-3m", "property": "sound speeds, the Debye temperature, and rough estimates of the thermal conductivity", "method": {"name": "Christoffel's equation for sound, starting from the crystal as relaxed in RPBE", "program": "dft", "run_in": "RPBE", "by_quantity": ["Debye temperature, longitudinal speed of sound, transverse speed of sound: RPBE, from the elastic constants"], "in_general": "The elastic constants, from strained cells in the ground state's own method, give the speeds and the Debye temperature. Cahill's model gives the conductivity of a glass, and Slack's formula a rough one for the crystal, with no scattering calculated and the anharmonicity guessed from Poisson's ratio. In our test on 51 measured crystals, with r²SCAN's elastic constants, Slack's was typically off by a factor of 2.6, either way. The ground state's own program gives the stresses. Our own scripts fit the elastic constants to them, and apply the published formulas."}, "structure": {"cell": {"a": 7.752}, "sites": [["Rb", "4a", 0, 0, 0], ["I", "4b", 0.5, 0.5, 0.5]], "relaxed_in": "RPBE", "starting_structure": "a measured one from the Crystallography Open Database"}, "values": {"longitudinal_sound_speed_of_a_polycrystal_in_km/s": 2.04, "shear_sound_speed_of_a_polycrystal_in_km/s": 1.16, "Debye_mean_of_the_sound_speeds_in_km/s": 1.28, "highest_sound_speed_in_any_direction_in_km/s": 2.23, "lowest_sound_speed_in_any_direction_in_km/s": 1.02, "acoustic_impedance_of_a_polycrystal_in_MRayl": 6.2, "Debye_temperature_from_the_elastic_constants_in_K": 98, "least_lattice_thermal_conductivity_at_300_K_by_Cahill's_model_in_W/(m_K)": 0.16, "lattice_thermal_conductivity_at_300_K_by_Slack's_formula_in_W/(m_K)": 1.1}, "notes_on_the_results": {"notes": ["Sound, from the elastic constants by the DFT code's RPBE: in a polycrystal 2.04 km/s lengthwise and 1.16 in shear, from a bulk modulus of 7.2 GPa, a shear modulus of 4.1 GPa and a density of 3.03 g/cm³. Its acoustic impedance is 6.2 MRayl.", "The three waves' speeds in km/s are 2.23, 1.02 and 1.02 along a. Over all directions they range from 1.02 to 2.23.", "Debye temperature: 98 K, from a mean speed of 1.28 km/s, which is over the single crystal's directions and weights the slowest waves most.", "Cahill's model gives 0.16 W/(m K) at 300 K for the conductivity that its lattice would have as a glass, which is roughly the least that it could have.", "Slack's formula gives 1.1 W/(m K) at 300 K, for 2 atoms in the primitive cell and a Grüneisen parameter of 1.56, which is only guessed from Poisson's ratio, 0.26. No scattering of phonons was calculated."]}, "run_times": {"this_calculation": ["RPBE relaxation in a fixed cell for the elastic constants, 2 runs (2 atoms, 6×6×6 k-mesh, 1 step): 5 to 9 s each on 4 vCPUs (Intel Xeon)."]}}